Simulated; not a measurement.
{"formula": "LiCoC4O4", "space_group": "P-43m", "property": "lattice thermal conductivity", "of": {"temperature_K": 300}, "method": {"name": "the phonons' Boltzmann equation with three-phonon, four-phonon and isotope scattering, and wave-like tunnelling between branches, on forces from r²SCAN", "program": "The DFT code, phono3py 4.13 and FourPhonon 1.3, with our own scripts for the force constants", "known_error": "In our tests near 300 K, some in PBEsol, crystals that were too anharmonic for this method or had imaginary modes came out at 0.3 to 4 times the measured value."}, "notes": ["The crystal is taken as perfectly ordered, and any mixing of its elements on one kind of site, as in a solid solution, would usually lower the conductivity, and greatly if their masses differ widely.", "Wavevectors q are in the reciprocal axes of the conventional cell.", "The remaining notes are on the crystal's structure and ground state.", "The gap in r²SCAN is typically 20 to 30% too narrow, by our tests."], "caution": "Some of these results are doubtful; see the notes after them.", "values": {"conductivity_W_per_m_K": null}, "structure": {"cell": {"a": 5.56}, "sites": [["Li", "1a", 0, 0, 0], ["Co", "1b", 0.5, 0.5, 0.5], ["C", "4e", 0.3202, 0.3202, 0.3202], ["O", "4e", 0.1994, 0.1994, 0.1994]], "relaxed_in": "r²SCAN", "starting_structure": "a calculated one from the Materials Project"}, "ground_state": {"method": "r²SCAN", "program": "dft", "energy_above_hull_meV_per_atom": 338, "magnetic_order": "none"}, "notes_on_the_results": {"notes": ["The conductivity isn't settled, since at 300 K the calculated widths of its phonons are on average 77.6% of their frequencies, counting none as over 100%, and we trust this perturbation theory only up to 8%. Without four-phonon scattering, whose calculated rates are unsure once they are so high, the mean width would be 20.3%. The fitted force constants give no imaginary phonon.", "The solution itself came to 5.51 W/(m K), as a mean over directions. That and the figures below may be far off, and count as no values. In our tests, crystals that were too anharmonic mostly came out at 0.4 to 0.9 times their measured conductivities, but CuI at 4 times. The force constants were fitted to the forces in 68 randomly displaced supercells, with Born charges found by perturbation theory with r²SCAN.", "The heat capacity is 1.64 MJ/(m³ K). In displacements as large as classical thermal motion's, the cubic forces are 18% of the harmonic ones. The strongest bonds set that figure, which says little of a loosely held atom. Over all the modes, most of which carry little heat, the phonons' widths are on average 77.6% of their frequencies, and would be 20.3% without four-phonon scattering. Four-phonon collisions make 89% of the scattering of those that carry the heat.", "Half of the heat is carried by phonons below 65 cm⁻¹, and nine tenths below 547, in a spectrum that reaches 2068 and whose widest gap runs from 643 to 1901. Half is carried by free paths of over 0.03 nm, in modes that hold 11% of the heat capacity. Half is carried by phonons that are faster than 1.9 km/s, and half by those that live longer than 0.02 ps. These medians follow whichever modes still carry the heat, so more scattering can raise them.", "By frequency, in steps of 100 cm⁻¹ from zero, the shares of the heat are 69, 5, 0, 12, 1, 6 and 7%. By branch, counted from the lowest at each wavevector, the first 6 carry 4, 21, 8, 7, 7 and 16%, and the other 24 together 36%.", "These are the 8 modes with the largest shares of the heat on this mesh of 729 wavevectors, each with its number of equivalent wavevectors, its frequency, speed and lifetime, and their joint share: branch 2 at q = (2/9, 2/9, 1/9), ×24, 22 cm⁻¹, 3.1 km/s, 0.08 ps, 5.0%; branch 6 at q = (2/9, 1/9, 1/9), ×24, 70 cm⁻¹, 3.2 km/s, 0.03 ps, 2.4%; branch 6 at q = (1/9, 1/9, 0), ×12, 46 cm⁻¹, 4.2 km/s, 0.03 ps, 2.2%; branch 6 at q = (2/9, 1/9, 0), ×24, 66 cm⁻¹, 3.5 km/s, 0.02 ps, 2.1%; branch 6 at q = (1/9, 1/9, 1/9), ×8, 53 cm⁻¹, 4.0 km/s, 0.03 ps, 1.6%; branch 3 at q = (1/3, 1/3, 2/9), ×24, 26 cm⁻¹, 2.5 km/s, 0.03 ps, 1.4%; branch 2 at q = (2/9, 1/9, 1/9), ×24, 20 cm⁻¹, 2.9 km/s, 0.02 ps, 1.4%; branch 2 at q = (4/9, 1/3, 1/3), ×24, 27 cm⁻¹, 2.5 km/s, 0.03 ps, 1.3%. The modes nearest Γ also stand for the longer waves that the mesh misses, so their shares, and those of the lowest frequencies, depend on the mesh. The four-phonon rates are sampled at random, so the lifetime and share of a mode that is scattered mostly that way can be far off.", "It would be 6% higher without four-phonon scattering, the same with one isotope of each element, and the same by relaxation times, which treat every collision as resisting the flow. Tunnelling between modes gives 100% of it, or 5.5 W/(m K), which is left out of the shares of the heat above. In grains of 100 nm, whose walls scatter every phonon, it is 5.51 W/(m K), or 100% as much. That includes 5.5 W/(m K) of tunnelling, which was calculated again with the walls' scattering added to the modes' widths. Of the heat in those grains, tunnelling aside, half is carried below 65 cm⁻¹ and nine tenths below 547, and the lowest three branches carry 33%. Tunnelling isn't calculated again for the mean values without four-phonon scattering and with one isotope of each element, but is held at 5.5 W/(m K).", "By the fitted force constants, the lowest optical mode at Γ is 26 cm⁻¹, with 78% of its kinetic energy on O and 22% on C; and the lowest mode of the waves that double the cell, at X, is 13 cm⁻¹, moving the atoms mostly across the wavevector, with 51% of its kinetic energy on O, 25% on C and 22% on Co. Under 40 cm⁻¹ the fit can be off by tens of cm⁻¹, and can hide a weak instability. A mode can be low because its atoms are heavy, so these shares needn't show which atom is held most loosely.", "At 300 K its phonons are strongly damped. Heat then also shifts their frequencies, which is left out, and can change the value by a third or more. The widths and the four-phonon share may be too high, and the conductivity too low, since the crystal has stiff bonds, with phonons up to 2068 cm⁻¹, and where such bonds swing, as in a molecular ion, this method can overstate four-phonon scattering.", "In its harmonic spectrum, by frozen waves, a mode at Γ or on the zone's boundary is too soft, beside the calculation's noise, to be sure of its frequency or that it's real."]}, "run_times": {"this_property": ["Drawing of randomly displaced supercells: 1 s on 4 vCPUs (Intel Xeon).", "r²SCAN single point, 64 runs: from 10 s (30 atoms, 6 k-points) to 33 s (50 atoms, 4 k-points) on 4 vCPUs (Intel Xeon), summing to 24 min.", "r²SCAN single point, 8 runs: from 8 s (50 atoms, 9 k-points) to 21 s (50 atoms, 12 k-points) on 16 vCPUs, summing to 97 s.", "r²SCAN DFPT permittivity and Born charges with their ground state (10 atoms, 54 k-points, further k-points of its own for the field's response): 7 s on 4 vCPUs (AMD EPYC 9R45).", "phono3py and FourPhonon, phonon Boltzmann transport with three-phonon scattering and randomly sampled four-phonon processes, after a fit of force constants to given forces (10 atoms, 729 three-phonon q-points): 52 s on 16 vCPUs (AMD EPYC).", "Together these used 2.2 vCPU-hours."]}}